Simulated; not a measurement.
{"formula": "Au2Zn3Al", "space_group": "Cmcm", "property": "relaxed structure and formation energy", "method": {"name": "r²SCAN", "program": "our DFT code", "known_error": "On alloys and other crystals with few anions or none in our tests, it missed measured formation enthalpies by 0.05 eV per atom and volumes by 1.5% on average. Its competing phases and elements may have used any of our builds. Put on one zero, their energies agreed within 0.13 meV per atom in nine of ten, but about one magnetic run in fifty ended in another state."}, "notes": ["A learned potential took the relaxation's first steps, and DFT finished it. No distortion of lower symmetry was looked for, except any that an order of spins or orbitals brings, so the crystal may be unstable against one.", "The values with spin–orbit coupling rest on a further run, with no atom moved. All the others leave it out. In our tests on six compounds, our DFT code and VASP differed by 0.01 eV per atom on average in the coupling's effect on the formation energy.", "The hull is built from a list of measured and predicted phases of these elements, in the same method. Most of those were relaxed by a learned potential and then loosely by DFT, which in a few left the potential's cell as it was.", "In our tests the cohesive energies of 22 transition metals missed by 0.4 eV per atom on average, and a compound carries its elements' errors in proportion.", "The states at the Fermi level are averaged over about 0.1 eV.", "A label such as Zn1 counts that element's sites, in the structure's order.", "The formation energy is relative to fcc Au, hcp Zn and fcc Al.", "Our list of phases has no other structure of this formula, so none was compared."], "structure": {"cell": {"a": 12.991, "b": 7.455, "c": 4.411}, "sites": [["Au", "8g", 0.113, 0.1347, 0.25], ["Zn", "4c", 0, 0.4298, 0.25], ["Zn", "8g", 0.2209, 0.8256, 0.25], ["Al", "4c", 0, 0.7889, 0.25]], "relaxed_in": "r²SCAN", "before_relaxation": {"source": "a calculated one from the Alexandria database", "space_group": "Cmcm", "cell": {"a": 13.279, "b": 7.483, "c": 4.479}, "sites": [["Au", "8g", 0.1126, 0.1348, 0.25], ["Zn", "4c", 0, 0.431, 0.25], ["Zn", "8g", 0.2191, 0.8208, 0.25], ["Al", "4c", 0, 0.7971, 0.25]]}}, "values": {"formation_energy_eV_per_atom": -0.169, "energy_above_hull_meV_per_atom": 108, "cohesive_energy_eV_per_atom": 2.64, "band_gap_eV": 0.0, "states_at_fermi_level_per_eV_per_atom": 0.22, "unenhanced_sommerfeld_coefficient_mJ_per_K2_per_mol_of_atoms": 0.51, "density_g_per_cm3": 9.59, "volume_Å3_per_atom": 17.8, "magnetic_order": "none", "formation_energy_with_spin_orbit_eV_per_atom": -0.188, "band_gap_with_spin_orbit_eV": 0.0, "states_at_fermi_level_with_spin_orbit_per_eV_per_atom": 0.21, "dimensions_of_bonding": 3, "is_polar": false, "nearest_neighbours_Å": {"Zn–Zn": 2.44, "Au–Zn": 2.58, "Zn–Al": 2.68}, "neighbours": {"Au": "5 Zn at 2.58 to 2.70 Å, 3 Al (2 at 2.71 and 1 at 2.97 Å) and 3 Au (1 at 2.94 and 2 at 2.98 Å)", "Zn1": "2 Zn at 2.44 Å, 2 Au at 2.64 Å and 3 Al (1 at 2.68 and 2 at 2.74 Å)", "Zn2": "4 Au (1 at 2.58, 2 at 2.63 and 1 at 2.70 Å), 2 Zn at 2.59 Å and 1 Al at 2.88 Å", "Al": "5 Zn (1 at 2.68, 2 at 2.74 and 2 at 2.88 Å) and 6 Au (4 at 2.71 and 2 at 2.97 Å)"}, "shortest_distances_of_other_pairs_Å": {"Al–Al": 3.84}, "lowest_mixture_of_other_formulas": [{"formula": "Au2Zn2Al", "space_group": "P2_1/m", "share_of_atoms": 0.5, "formation_energy_eV_per_atom": -0.313, "structure_is_from": "our own calculations"}, {"formula": "AuZn3", "space_group": "Pm-3n", "share_of_atoms": 0.4, "formation_energy_eV_per_atom": -0.18, "structure_is_from": "the Materials Project"}, {"formula": "AuAl2", "space_group": "Fm-3m", "share_of_atoms": 0.1, "formation_energy_eV_per_atom": -0.483, "structure_is_from": "the Materials Project"}], "energy_above_that_mixture_meV_per_atom": 108}, "notes_on_the_results": {"notes": ["No lower state came from starting with parallel spins."]}, "run_times": {"relaxation_and_ground_state": ["The learned potential PET-MAD, first guess at the structure, which DFT may not use (12 atoms): 20 s on 4 vCPUs (AMD EPYC).", "Our DFT code, r²SCAN single point, 4 runs (12 atoms): from 10 s (144 k-points, light settings) to 20 s (45 k-points, spin-polarised) on 4 vCPUs (Intel Xeon), summing to 61 s.", "Our DFT code, r²SCAN single point (12 atoms, 420 k-points): 8 s on 16 vCPUs (AMD EPYC).", "Our DFT code, r²SCAN relaxation, 2 runs (12 atoms): 11 s (180 k-points, 6 steps) and 12 s (420 k-points, 4 steps) on 16 vCPUs (AMD EPYC).", "Our DFT code, r²SCAN single point with band energies (12 atoms, 224 k-points, bands at 176 k-points): 11 s on 16 vCPUs (AMD EPYC).", "Our DFT code, r²SCAN single point with density of states (12 atoms, 96 k-points, 768-point k-mesh for the density of states): 11 s on 16 vCPUs (AMD EPYC).", "Our DFT code, r²SCAN+SOC single point with density of states (12 atoms, 96 k-points, 768-point k-mesh for the density of states): 25 s on 16 vCPUs (AMD EPYC).", "Together these used 26 vCPU-minutes."]}}